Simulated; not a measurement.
{"formula": "Hf4In5Al", "space_group": "P4/m", "property": "electric field gradients and quadrupole couplings", "method": {"name": "r²SCAN", "program": "dft", "known_error": "In our tests on 74 crystals, 83 quadrupole couplings of various elements lay typically 10% from the measured ones, and within 25% four times in five, though small ones can be far off."}, "notes": ["The gradients are for atoms at rest. Vzz is the tensor's principal value of largest size. A coupling is the size of eQVzz/h, for the isotope's tabulated quadrupole moment Q (Stone, IAEA, INDC(NDS)-0833, 2021). A site's number counts its element's sites in the structure's order.", "Spin–orbit coupling is left out, which can move the gradients at and beside Hf and In. In our tests it moved some heavy elements' by next to nothing, and Bi's in Bi₂Se₃ by over half.", "At Hf, In1 and In2, a coarser mesh of k-points may change the gradient by up to a quarter, or by 0.04 × 10²¹ V/m² where it is small."], "caution": "Some of these results are doubtful; see the notes after them.", "values": {"sites": {"Hf": {"Vzz_1e21_V_per_m2": 13.3, "asymmetry": 0.91, "isotope": "177Hf", "quadrupole_coupling_size_MHz": 1084, "highest_NQR_line_MHz": 212}, "In1": {"Vzz_1e21_V_per_m2": -12.1, "asymmetry": 0.0, "isotope": "115In", "quadrupole_coupling_size_MHz": 226, "highest_NQR_line_MHz": 37.7}, "In2": {"Vzz_1e21_V_per_m2": 12.0, "asymmetry": 0.98, "isotope": "115In", "quadrupole_coupling_size_MHz": 224, "highest_NQR_line_MHz": 34.2}, "Al": {"Vzz_1e21_V_per_m2": 4.05, "asymmetry": 0.0, "Vzz_axis": "along c", "isotope": "27Al", "quadrupole_coupling_size_MHz": 14.4, "highest_NQR_line_MHz": 4.31}}}, "structure": {"cell": {"a": 6.83, "c": 4.493}, "sites": [["Hf", "4j", 0.1259, 0.3049, 0], ["In", "1b", 0, 0, 0.5], ["In", "4k", 0.1925, 0.6009, 0.5], ["Al", "1c", 0.5, 0.5, 0]], "relaxed_in": "r²SCAN", "starting_structure": "a calculated one, made by putting other elements into a structure from the Materials Project or the Crystallography Open Database and relaxing it with the learned potential PET-OMat"}, "ground_state": {"method": "r²SCAN", "program": "dft", "energy_above_hull_meV_per_atom": 30, "magnetic_order": "none"}, "notes_on_the_results": {"notes": ["By Löwdin's projections, Al's p orbital along the axis of Vzz holds 0.52 electrons, and the two across it 0.76 each on average. These counts move charge from anions to cations, so they compare only between sites with like neighbours, and to about 0.03 electron. In our tests such counts followed large changes of a gradient, but not always those of about 10%.", "Where the asymmetry is near 1, Vzz's sign and axis say little."]}, "run_times": {"this_property": ["r²SCAN single point with electric field gradients, 2 runs (10 atoms): 15 s (882 k-points) and 26 s (1,872 k-points) on 16 vCPUs (AMD EPYC).", "r²SCAN single point (10 atoms, 400 k-points): 36 s on 4 vCPUs (AMD EPYC).", "Together these used 13 vCPU-minutes."]}}